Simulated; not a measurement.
{"formula": "TiTaAlC", "space_group": "P-6m2", "property": "electric field gradients and quadrupole couplings", "method": {"name": "r²SCAN", "program": "dft", "known_error": "In our tests on 74 crystals, 83 quadrupole couplings of various elements lay typically 10% from the measured ones, and within 25% four times in five, though small ones can be far off."}, "notes": ["The gradients are for atoms at rest. Vzz is the tensor's principal value of largest size. A coupling is the size of eQVzz/h, for the isotope's tabulated quadrupole moment Q (Stone, IAEA, INDC(NDS)-0833, 2021). A site's number counts its element's sites in the structure's order.", "Spin–orbit coupling is left out, which can move the gradients at and beside Ta. In our tests it moved some heavy elements' by next to nothing, and Bi's in Bi₂Se₃ by over half."], "caution": "Some of these results are doubtful; see the notes after them.", "structure": {"cell": {"a": 3.058, "c": 13.832}, "sites": [["Ti", "2g", 0, 0, 0.337], ["Ta", "2h", "1/3", "2/3", 0.1619], ["Al", "1a", 0, 0, 0], ["Al", "1d", "1/3", "2/3", 0.5], ["C", "2i", "2/3", "1/3", 0.2546]], "relaxed_in": "r²SCAN", "starting_structure": "a calculated one from the Open Quantum Materials Database"}, "values": {"sites": {"Ti": {"Vzz_1e21_V_per_m2": 1.86, "asymmetry": 0.0, "isotope": "49Ti", "quadrupole_coupling_size_MHz": 11.1, "highest_NQR_line_MHz": 2.38}, "Ta": {"Vzz_1e21_V_per_m2": 12.7, "asymmetry": 0.0, "isotope": "181Ta", "quadrupole_coupling_size_MHz": 974, "highest_NQR_line_MHz": 209}, "Al1": {"Vzz_1e21_V_per_m2": -4.0, "asymmetry": 0.0, "Vzz_axis": "along c", "isotope": "27Al", "quadrupole_coupling_size_MHz": 14.2, "highest_NQR_line_MHz": 4.26}, "Al2": {"Vzz_1e21_V_per_m2": -4.21, "asymmetry": 0.0, "Vzz_axis": "along c", "isotope": "27Al", "quadrupole_coupling_size_MHz": 14.9, "highest_NQR_line_MHz": 4.48}, "C": {"Vzz_1e21_V_per_m2": 0.21, "asymmetry": 0.0}}}, "ground_state": {"method": "r²SCAN", "program": "dft", "energy_above_hull_meV_per_atom": 0, "magnetic_order": "none"}, "notes_on_the_results": {"notes": ["By Löwdin's projections, Al1's p orbital along the axis of Vzz holds 0.98 electrons, and the two across it 0.68 each on average; Al2's p orbital along the axis of Vzz holds 1.04 electrons, and the two across it 0.70 each on average. These counts move charge from anions to cations, so they compare only between sites with like neighbours, and to about 0.03 electron. In our tests such counts followed large changes of a gradient, but not always those of about 10%.", "At Ti, Ta and C, a coarser mesh of k-points may change the gradient by up to a quarter, or by 0.04 × 10²¹ V/m² where it is small."]}, "run_times": {"this_property": ["r²SCAN single point with electric field gradients (8 atoms, 4,374 k-points): 16 s on 16 vCPUs (AMD EPYC).", "r²SCAN single point with electric field gradients (8 atoms, 2,205 k-points): 21 s on 4 vCPUs (AMD EPYC).", "r²SCAN single point (8 atoms, 1,024 k-points): 20 s on 4 vCPUs (AMD EPYC).", "Together these used 7.0 vCPU-minutes."]}}